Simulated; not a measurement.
{"formula": "Ti2Mn3Ge", "space_group": "P6_3/mmc", "property": "Bader charges", "method": {"name": "r²SCAN, with Bader's analysis of the density", "program": "our DFT code", "known_error": "In our tests on over 100 crystals, our DFT code's and VASP's mean charges of an element differed by 0.01 e in the median, and by about 0.3 e at most, in perchlorates, where our DFT code's match a calculation with all the electrons."}, "notes": ["Sites are numbered by element in the order of the structure's list, and are given only where an element's atoms differ by 0.05 e or more.", "A range is over the atoms of one site, which the magnetic order or its distortion makes unlike.", "A Bader charge is not an oxidation state: in a salt it's usually smaller, and in an alloy it also counts how the atoms share the space.", "Our own script averages the atoms' charges, and gives any maximum of the density on a bond between two like atoms of a non-metal or metalloid to those atoms.", "Electrons between the atoms, as in an electride, count as an atom's unless the density has a maximum there.", "The remaining notes are on the crystal's structure and ground state.", "r²SCAN can give a metal moments that are too large, or that the real one lacks, and can choose the wrong order."], "caution": "The crystal's structure or ground state is in some doubt; see the notes after the results.", "structure": {"cell": {"a": 4.918, "c": 8.116}, "sites": [["Ti", "4f", "1/3", "2/3", 0.0634], ["Mn", "6h", 0.8271, 0.6542, 0.25], ["Ge", "2a", 0, 0, 0]], "relaxed_in": "r²SCAN", "starting_structure": "a calculated one from the Alexandria database"}, "values": {"mean_charges_e": {"Ti": 1.21, "Mn": -0.43, "Ge": -1.13}, "charges_of_unlike_sites_e": {"Mn": {"from": -0.47, "to": -0.36}}, "mean_basin_volumes_Å3": {"Ti": 11.4, "Mn": 14.6, "Ge": 18.3}}, "ground_state": {"method": "r²SCAN", "program": "our DFT code", "energy_above_hull_meV_per_atom": 59, "magnetic_order": "ferrimagnetic", "kind_of_order_is_decided_in_this_method": false}, "notes_on_the_results": {"notes": ["The remaining notes are on the crystal's structure and ground state.", "The magnetic order is undecided, since the runs disagree on how the lowest states rank.", "In its magnetic order, a distortion strains the crystal by up to 2.0% and shifts atoms by up to 0.04 Å, which is averaged out in the structure that is given."]}, "run_times": {"this_property": ["Our DFT code, r²SCAN single point with Bader charges (12 atoms, 480 k-points, spin-polarised): 64 s on 16 vCPUs (AMD EPYC)."]}}